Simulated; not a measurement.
{"formula": "CrNpMoO6", "space_group": "P-31c", "property": "band gap", "method": {"name": "HSE06, without phonons or spin–orbit coupling", "program": "dft", "known_error": "We have no test on such magnets, and in our tests on four magnetic dioxides of actinides HSE06 missed the measured gap by 0.3 eV on average."}, "notes": ["The least direct gap is taken within one spin.", "HSE06's band edges were sought on its k-mesh, at points where the ground state's bands lie at or near their edges, and where its own levels pointed to a narrower gap. So a place that symmetry doesn't fix is usually taken from those bands, and is only rough.", "Spin–orbit coupling, which is left out, splits a partly filled f shell, and may change this gap markedly.", "An atomic sphere holds only a third to three quarters of a 4d or 5d ion's spin.", "Coordinates of k are in the reciprocal axes of the conventional cell.", "The remaining notes are on the crystal's structure and ground state.", "A partly filled 5f shell has several states in r²SCAN, and a calculation can end in one that is up to 0.1 eV per atom above the lowest, with another gap and another ranking of the magnetic orders.", "The ground state's moments on neptunium are the spins alone, without the orbital moments that spin–orbit coupling brings. The real moments on neptunium, and their order, may be quite different, or they may vanish.", "r²SCAN puts the filled 5f levels of neptunium too high and the empty ones too low, so the real gap may be much wider than r²SCAN's, as it was by 1.5 to 2 eV in our tests of three dioxides.", "r²SCAN+U can choose the wrong magnetic order, or give one to a crystal that really has none."], "caution": "Some of these results are doubtful; see the notes after them.", "values": {"band_gap_eV": 1.54, "gap_type": "indirect", "valence_top_at": "near k = (0.34, 0.32, 0.45)", "conduction_bottom_at": "M", "least_direct_gap_eV": 1.63, "least_direct_gap_at": "M", "band_gap_with_spin_orbit_eV": null, "sizes_of_the_largest_moments_within_atomic_spheres_μB": {"Cr": 2.44, "Mo": 1.68, "Np": 1.45}}, "structure": {"cell": {"a": 5.23, "c": 8.99}, "sites": [["Cr", "2c", "1/3", "2/3", 0.25], ["Np", "2d", "2/3", "1/3", 0.25], ["Mo", "2b", 0, 0, 0], ["O", "12i", 0.0142, 0.3467, 0.1309]], "relaxed_in": "r²SCAN+U (U = 1 eV on Cr and 2.7 eV on Mo)", "starting_structure": "a calculated one from the Alexandria database"}, "ground_state": {"method": "r²SCAN+U", "program": "dft", "energy_above_hull_meV_per_atom": 116, "band_gap_eV": 1.13, "band_gap_with_spin_orbit_eV": 1.1, "magnetic_order": "ferromagnetic"}, "notes_on_the_results": {"notes": ["Both edges belong to the majority spin.", "HSE06 can hold up moments and open a false gap in a compound of a 4d or 5d metal that is really a metal, as many ruthenates and molybdates are.", "HSE06 with spin–orbit coupling isn't set up here for magnets. The change that the coupling makes in r²SCAN+U would leave a gap of 1.51 eV, but what it does to this partly filled shell there needn't hold in HSE06."]}, "run_times": {"this_property": ["HSE06 single point with band energies, 2 runs (18 atoms, 48 k-points, bands at 4 k-points, spin-polarised): 3.9 to 4.4 min each on 16 vCPUs (Intel Xeon).", "PBEsol+U single point, 2 runs (18 atoms, 18 k-points, spin-polarised): 13 to 25 s each on 4 vCPUs (Intel Xeon).", "PBEsol+U search for the lowest filling of the orbitals (18 atoms, 18 k-points, spin-polarised, light settings): 6.5 min on 4 vCPUs (Intel Xeon).", "Together these used 2.7 vCPU-hours."]}}